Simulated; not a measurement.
{"fragment": "Ru(CH3CH(CH2)CH3)Cl(CO)3", "formula": "RuC7H9O3Cl", "abbreviations": {"CH3CH(CH2)CH3": "isobutyl, C4H9"}, "face": "RuAl(100)", "about": "Part of a network of reactions for the thermal atomic layer deposition of RuAl on itself. The slab was cut from the crystal at rev-vdW-DF2's lattice (a = 2.993 Å), and is 8.8 Å thick, with its lowest 57% of atoms held and Al outermost. In rev-vdW-DF2 it had the lowest surface energy of 8 endings of 5 low-index faces that aren't polar, each in its smallest cell, at chemical potentials midway between those of the film's equilibria with its two neighbouring solids. In rev-vdW-DF2's tests of this slab with Cl, CO and an adatom, a finer k-mesh than the energies' moved an energy of adsorption by up to 0.02 eV (0.9%), a wider cell (where the site was the same) by 0.02 eV (0.9%), and more held layers by 0.02 eV (1.2%), where the percentages are of those energies' mean size.", "method": "Plane-wave PAW DFT. rev-vdW-DF2 made the structures and vibrations, from starts that learned potentials proposed, and r²SCAN+rVV10, optB88-vdW and RPBE are single points on those structures. optB88-vdW is close kin to rev-vdW-DF2, so their agreement shows little, and RPBE has no dispersion, so it binds large fragments too weakly. A star marks what is adsorbed. Each fragment is alone in its cell on a clean face, where a film that grows is crowded and rough. Energies are electronic, with no zero-point energy unless they say so. The slab is Al72Ru54, with its lowest 72 atoms held, in a cell of 1.61 nm² by 27.5 Å, with a dipole correction. Its k-mesh is 2×2 shifted for structures and 3×3 for energies, which are extrapolated from a Gaussian smearing of 0.2 eV. Each energy had a search for lower electronic states. rev-vdW-DF2's also tested for a magnet, and the other methods have spin only where it found one. Free molecules and solids were relaxed in rev-vdW-DF2 too, in cells and meshes of their own, and each method has one cutoff for them and the slab. Atoms count as bonded within 1.22 times the sum of their covalent radii plus 0.1 Å, and hollows of different stacking aren't told apart. Wavenumbers are with the slab held still, so by the reduced mass the stretch of a bond to one of its atoms is too low, by up to about half where that atom is much the lighter.", "search": "The learned potential PET-MAD relaxed 112 starts, which were made by docking it at random sites. It then tried 96 changes to the lowest. Another learned potential relaxed 144 more starts. DFT relaxed 4 of the proposed structures.", "known_errors": ["Against 9 binding energies of H, O and small molecules on Ru, Rh and Ir, derived from measurements, the mean absolute error was 0.33 eV (29% of the mean size) in rev-vdW-DF2, 0.49 (43%) in r²SCAN+rVV10, 0.33 (29%) in optB88-vdW and 0.29 (25%) in RPBE. In rev-vdW-DF2, all of them were too strong. RPBE's error is mostly that of NH₃ and two alkanes, which it binds too weakly or not at all. In rev-vdW-DF2, 7 differences between them of over 0.2 eV (0.61 on average) were 25% off, and 100% had the right sign. So rev-vdW-DF2 missed our pass mark (0.2 eV and 25%, with differences under 50% off and 85% right in sign). Trends between faces are barely tested. No measured case had a halogen, a precursor or a large ligand, or was on Mo or a compound.", "In all 26 whole reactions that were checked against tabulated enthalpies (of metal halides, carbonyls and RuO₄), all four methods put the way from the gaseous precursor to the film too far uphill, by a mean 1.6 to 1.9 eV a molecule (47% to 57% of the mean size). Their spread doesn't show this error, and how it's shared among the steps is unknown.", "A random 75 early fragments were searched again, about three times as hard and from another seed. In rev-vdW-DF2 that found a state over 0.1 eV lower (3% of a mean formation energy) in 6 of them, by at most 0.8 eV. The larger ones among them had had about 50 to 65 starts on PET-MAD, where later ones have 112."], "first_starts_that_became_something_else_on_PET-MAD": {"Ru(CH3CH(CH2)CH3)(CO)3* + Cl*": 20, "Ru(CH3CH(CH2)CH3)Cl(CO)2* + CO*": 4, "Ru(CH3CH(CH2)CH3)(OCCO)Cl(CO)*": 2, "RuCl(CO)3* + CH3CH(CH2)CH3*": 2, "others": 3}, "formation_energy_eV": {"reaction": "Ru(solid) + 7 CH4(g) + 3 H2O(g) + HCl(g) → Ru(CH3CH(CH2)CH3)Cl(CO)3* + 13 H2(g)", "rev-vdW-DF2": 5.4, "r²SCAN+rVV10": 6.38, "optB88-vdW": 4.82, "RPBE": 7.69, "range": "2.87 eV, 47% of their mean size (1.56 eV without RPBE)", "signs": "agree"}, "in_rev-vdW-DF2": {"bonded": "Ru to 1 Al; O to 1 Al (×2); Cl to 1 Al", "bonds_to_the_slab_Å": {"Ru1–Al(s)": [2.81], "O16–Al(s)": [2.25], "O20–Al(s)": [2.08], "Cl21–Al(s)": [2.33]}, "own_bonds_Å": {"Ru1–C2": 2.21, "C2–C5": 1.53, "C5–C7": 1.53, "C5–C11": 1.54, "Ru1–C15": 1.89, "C15–O16": 1.18, "Ru1–C17": 1.95, "C17–O18": 1.15, "Ru1–C19": 1.81, "C19–O20": 1.21, "Ru1–Cl21": 2.62}, "bader_charge_e": -1.83, "bader_charges_e": {"Ru1": 0.6, "C2": -0.2, "C5": 0.09, "C7": 0.02, "C11": 0.02, "C15": 0.82, "O16": -1.27, "C17": 0.93, "O18": -1.11, "C19": 0.65, "O20": -1.3, "Cl21": -0.77}, "work_function_eV": {"clean": 3.39, "with_it": 3.99}, "largest_move_of_a_slab_atom_Å": 0.18, "poses_and_their_eV_above_it_on_the_structures_mesh": [["Ru to 1 Al; O to 1 Al (×2); Cl to 1 Al", 0.0], ["Ru to 1 Al; O to 1 Al (×2); Cl to 1 Al", 0.11]], "structure_Å": "Ru1 0.00 0.00 2.96; C2 -1.54 -1.58 2.87; H3 -0.94 -2.47 2.62; H4 -2.21 -1.34 2.00; C5 -2.49 -1.88 4.03; H6 -1.88 -2.08 4.93; C7 -3.42 -0.70 4.33; H8 -4.02 -0.45 3.43; H9 -4.12 -0.94 5.14; H10 -2.86 0.20 4.61; C11 -3.31 -3.14 3.74; H12 -3.96 -3.40 4.59; H13 -3.97 -2.97 2.86; H14 -2.67 -4.00 3.52; C15 1.32 1.32 2.67; O16 2.01 2.20 2.29; C17 0.09 -0.24 4.89; O18 0.03 -0.16 6.04; C19 -1.27 1.18 2.43; O20 -2.08 2.03 2.14; Cl21 1.78 -1.86 2.49; Al(s) -0.16 0.22 0.17; Al(s) 1.97 2.34 0.04; Al(s) -2.26 2.33 0.09; Al(s) 1.94 -1.87 0.17"}, "run_times": ["a search for a fragment's poses with the learned potential PET-MAD (147 atoms): 1,966 s on 16 vCPUs (Intel Xeon).", "relaxations with a learned potential, and not DFT (147 atoms): 53 s on one shared H100.", "rev-vdW-DF2 relaxation of a slab, 5 runs (126 to 147 atoms): 84 to 1,347 s each on 16 vCPUs (AMD EPYC, Intel Xeon).", "rev-vdW-DF2 single point on a slab, with a search for lower electronic states, 3 runs (126 to 147 atoms): 52 to 635 s each on 16 vCPUs (AMD EPYC, Intel Xeon).", "r²SCAN+rVV10 single point on a slab, with a search for lower electronic states, 2 runs (126 to 147 atoms): 226 to 325 s each on 16 vCPUs (AMD EPYC).", "optB88-vdW single point on a slab, with a search for lower electronic states, 2 runs (126 to 147 atoms): 91 to 99 s each on 16 vCPUs (AMD EPYC).", "RPBE single point on a slab, with a search for lower electronic states, 2 runs (126 to 147 atoms): 63 to 94 s each on 16 vCPUs (AMD EPYC).", "rev-vdW-DF2 force constants of an adsorbate by finite differences in the DFT code, 4 runs (147 atoms): 777 to 2,010 s each on 16 vCPUs (AMD EPYC, Intel Xeon)."]}